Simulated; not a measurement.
{"formula": "C24H20Br2O6", "space_group": "P-1", "property": "relaxed structure and formation energy", "method": {"name": "r²SCAN+rVV10", "program": "dft", "known_error": "On molecular and organic crystals with hydrogen in our tests, none with a Hubbard U, it put 14 formation energies 0.1 eV per atom below their measured enthalpies, and made volumes 5% too small, on average. Its competing phases and elements may have used any of our builds. Put on one zero, their energies agreed within 0.13 meV per atom in nine of ten, but about one magnetic run in fifty ended in another state."}, "notes": ["The hull is built from a list of measured and predicted phases of these elements, in the same method. Most of those were relaxed by a learned potential and then loosely by DFT, which in a few left the potential's cell as it was.", "The formation energy leaves out zero-point energy, which matters with so much hydrogen.", "The cohesive energy is relative to free atoms, and not to free molecules.", "An organic compound can lie far above the hull and still keep, since its bonds change only over high barriers.", "The groups are judged by their atoms' distances, and leave out bonds to metals.", "A label such as C1 counts that element's sites, in the structure's order.", "The formation energy is relative to graphite, H₂ molecules, O₂ molecules and solid Br₂.", "Our list of phases has no other structure of this formula, so none was compared."], "caution": "Some of these results are doubtful; see the notes after them.", "structure": {"cell": {"a": 6.475, "b": 8.034, "c": 10.135, "alpha": 75.75, "beta": 84.74, "gamma": 85}, "sites": [["C", "2i", 0.0142, 0.1679, 0.1115], ["C", "2i", 0.075, 0.639, 0.5867], ["C", "2i", 0.0854, 0.5346, 0.0246], ["C", "2i", 0.1214, 0.7106, 0.9825], ["C", "2i", 0.194, 0.2409, 0.1627], ["C", "2i", 0.22, 0.4271, 0.1155], ["C", "2i", 0.2299, 0.6868, 0.4607], ["C", "2i", 0.2506, 0.8566, 0.6222], ["C", "2i", 0.2855, 0.7759, 0.0289], ["C", "2i", 0.3713, 0.8097, 0.4995], ["C", "2i", 0.385, 0.4927, 0.1618], ["C", "2i", 0.4154, 0.6665, 0.118], ["H", "2i", 0.0804, 0.2979, 0.434], ["H", "2i", 0.0611, 0.5011, 0.6264], ["H", "2i", 0.1287, 0.9599, 0.5917], ["H", "2i", 0.1501, 0.7512, 0.3696], ["H", "2i", 0.3189, 0.573, 0.4399], ["H", "2i", 0.3085, 0.9119, -0.0061], ["H", "2i", 0.3458, 0.8908, 0.6933], ["H", "2i", 0.3994, 0.9214, 0.4161], ["H", "2i", 0.489, 0.406, 0.2292], ["H", "2i", 0.5209, 0.7438, 0.5295], ["O", "2i", 0.0102, 0.9852, 0.8503], ["O", "2i", 0.1548, 0.7011, 0.6917], ["O", "2i", 0.3099, 0.144, 0.2392], ["Br", "2i", 0.3588, 0.2408, 0.8247]], "relaxed_in": "r²SCAN+rVV10", "before_relaxation": {"source": "a measured one from the Crystallography Open Database", "space_group": "P-1", "cell": {"a": 6.558, "b": 8.214, "c": 10.278, "alpha": 74.64, "beta": 85.99, "gamma": 86.12}, "sites": [["C", "2i", 0.0171, 0.1704, 0.1092], ["C", "2i", 0.0761, 0.6393, 0.5871], ["C", "2i", 0.0863, 0.5351, 0.0235], ["C", "2i", 0.1209, 0.7076, 0.9844], ["C", "2i", 0.2001, 0.2433, 0.1562], ["C", "2i", 0.2236, 0.4271, 0.1123], ["C", "2i", 0.2286, 0.6866, 0.4636], ["C", "2i", 0.2494, 0.8594, 0.6158], ["C", "2i", 0.2847, 0.7731, 0.0305], ["C", "2i", 0.3669, 0.8093, 0.4979], ["C", "2i", 0.3888, 0.4922, 0.1576], ["C", "2i", 0.4162, 0.6633, 0.1176], ["H", "2i", 0.0572, 0.3138, 0.4358], ["H", "2i", 0.072, 0.52, 0.6198], ["H", "2i", 0.1522, 0.9503, 0.5849], ["H", "2i", 0.1582, 0.7393, 0.3844], ["H", "2i", 0.3056, 0.5893, 0.451], ["H", "2i", 0.3057, 0.8908, 0.0022], ["H", "2i", 0.3411, 0.8908, 0.6715], ["H", "2i", 0.3862, 0.9048, 0.4231], ["H", "2i", 0.4814, 0.4183, 0.2157], ["H", "2i", 0.496, 0.7554, 0.5237], ["O", "2i", 0.0091, 0.9792, 0.8523], ["O", "2i", 0.1499, 0.708, 0.6876], ["O", "2i", 0.3213, 0.1461, 0.2256], ["Br", "2i", 0.3588, 0.2451, 0.8253]]}}, "values": {"formation_energy_eV_per_atom": -0.195, "energy_above_hull_meV_per_atom": 256, "cohesive_energy_eV_per_atom": 5.04, "band_gap_eV": 1.87, "gap_is_direct": false, "least_direct_gap_eV": 1.92, "density_g_per_cm3": 1.85, "volume_Å3_per_atom": 9.76, "magnetic_order": "none", "covalent_groups_of_non_metals_per_formula_unit": {"C16H4Br2O4": 1, "C4H8O": 2}, "dimensions_of_bonding": 0, "is_polar": false, "nearest_neighbours_Å": {"C–H": 1.08, "C–O": 1.21, "C–C": 1.38, "C–Br": 1.89}, "neighbours": {"C1 and C5": "1 O at 1.21 to 1.22 Å and 2 C at 1.47 to 1.53 Å", "C2 and C8": "2 H at 1.09 to 1.10 Å (109° apart), 1 O at 1.43 to 1.44 Å and 1 C at 1.52 to 1.54 Å (O–C–C 104 to 106°)", "C3, C4 and C6": "3 C at 1.39 to 1.48 Å", "C7 and C10": "2 H at 1.09 Å (108 to 109° apart) and 2 C at 1.52 to 1.54 Å (C–C–C 103 to 104°)", "C9 and C11": "1 H at 1.08 Å and 2 C at 1.38 to 1.40 Å (C–C–C 119 to 120°)", "C12": "2 C at 1.38 Å (121° apart) and 1 Br at 1.89 Å", "H1, H2, H3, H4, H5, H6, H7, H8, H9 and H10": "1 C at 1.08 to 1.10 Å", "O1 and O3": "1 C at 1.21 to 1.22 Å", "O2": "2 C at 1.43 and 1.44 Å (105° apart)", "Br": "1 C at 1.89 Å"}, "lowest_mixture_of_other_formulas": [{"formula": "C", "share_of_atoms": 0.433}, {"formula": "(H3O)Br·2H2O", "space_group": "Cc", "share_of_atoms": 0.423, "formation_energy_eV_per_atom": -0.978, "structure_is_from": "the Materials Project"}, {"formula": "CH4", "space_group": "I-43m", "share_of_atoms": 0.144, "formation_energy_eV_per_atom": -0.258, "structure_is_from": "the Materials Project"}], "energy_above_that_mixture_meV_per_atom": 256}, "measured": ["Measured at 120 K: a = 6.558 Å, b = 8.214 Å, c = 10.278 Å, α = 74.64°, β = 85.99° and γ = 86.12° (Chem.Commun., 2013; COD 7109310). The relaxed volume is 4.5% smaller. In the measured cell, the relaxed fractional coordinates put every atom but H within 0.16 Å of its measured place, and every H within 0.23 Å. A measured place of H is often rough, above all where it was found with X-rays, which hardly see H and put it too near the atom that it is bonded to."], "notes_on_the_results": {"notes": ["DFT reaches this structure both by itself and after a learned potential has taken the relaxation's first steps. No distortion of lower symmetry was looked for, except any that an order of spins or orbitals brings, so the crystal may be unstable against one.", "The strongest bonds, judged by their lengths, form separate C₁₆H₄O₄Br₂ and C₄H₈O groups, and the shortest contact between those is H–O at 2.28 Å. Between atoms other than H it is C–O at 2.59 Å.", "No moments survive from a start with parallel spins.", "The band gap is indirect, from the zone-boundary point k = (0, 0.5, 0.5) to a point near k = (−0.34, 0.05, 0.27). The least direct gap lies at a point near k = (−0.25, 0.11, 0.36). Here k is in the reciprocal axes of the conventional cell.", "In our tests on crystals of molecules, so narrow a gap in r²SCAN+rVV10 was typically 25 to 40% narrower than HSE06's, which may itself be too narrow."]}, "run_times": {"relaxation_and_ground_state": ["The learned potential PET-MAD, first guess at the structure, which DFT may not use (52 atoms): 33 s on 4 vCPUs (AMD EPYC).", "r²SCAN+rVV10 single point, 2 runs (52 atoms, 18 k-points, spin-polarised): 12 to 15 s each on 16 vCPUs.", "r²SCAN+rVV10 relaxation, 5 runs (52 atoms): from 9 s (18 k-points, 2 steps) to 52 s (18 k-points, 16 steps) on 16 vCPUs (Intel Xeon), summing to 2.3 min.", "r²SCAN+rVV10 single point with band energies, 3 runs (52 atoms, 18 k-points): from 16 s (bands at 52 k-points) to 18 s (bands at 45 k-points) on 16 vCPUs, summing to 52 s.", "Together these used 60 vCPU-minutes."]}}